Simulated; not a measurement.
{"formula": "Sr2YIrO6", "space_group": "P2_1/c", "property": "Mössbauer parameters", "of": {"nucleus": "193Ir"}, "method": {"name": "r²SCAN", "program": "dft", "known_error": "These runs use the DFT code's usual PAW data, as the ground state did."}, "notes": ["The hyperfine field rests on the calculated magnetic order, leaves out its orbital and dipolar parts, which can be as large, and isn't given as a value. It has hardly been tested at this nucleus, and may be several times off.", "Spin–orbit coupling is left out, which can move the gradients at and beside Ir. In our tests it moved some heavy elements' by next to nothing, and Bi's in Bi₂Se₃ by over half.", "The gradients are those of the magnetic state, whose order, uneven filling of the orbitals or slight distortion can give a site a gradient or an asymmetry that the structure's symmetry forbids.", "The gradient at Ir depends on how its open d shell is filled, which spin–orbit coupling, left out here, can change. In our tests on four salts of Fe with nearly degenerate d orbitals, the splittings were mostly 1.6 to 3 times too large.", "Where the asymmetry is near 1, the signs and Vzz's axis say little.", "The remaining notes are on the crystal's structure and ground state.", "Without a U, r²SCAN can turn an insulating oxide or halide with moments into a metal.", "The magnetic orders were compared without spin–orbit coupling, which is strong on Ir, and can change which is lowest.", "r²SCAN can give a metal moments that are too large, or that the real one lacks, and can choose the wrong order."], "caution": "The crystal's structure or ground state is in some doubt; see the notes after the results.", "structure": {"cell": {"a": 5.783, "b": 5.803, "c": 9.982, "beta": 124.95}, "sites": [["Sr", "4e", 0.2588, 0.0331, 0.7515], ["Y", "2a", 0, 0, 0], ["Ir", "2d", 0.5, 0, 0.5], ["O", "4e", 0.1959, 0.0145, 0.2657], ["O", "4e", 0.2674, 0.701, 0.0359], ["O", "4e", 0.3391, 0.2294, 0.0379]], "relaxed_in": "r²SCAN", "starting_structure": "a calculated one from the Materials Project"}, "values": {"sites": {"Ir": {"isomer_shift_mm_per_s": -0.07, "quadrupole_splitting_mm_per_s": -1.5, "Vzz_1e21_V_per_m2": -8.68, "asymmetry": 0.88, "Vzz_axis": "at 55° to its shortest bond (to O)", "contact_hyperfine_field_T": null}}}, "ground_state": {"method": "r²SCAN", "program": "dft", "energy_above_hull_meV_per_atom": 0, "magnetic_order": "ferromagnetic"}, "notes_on_the_results": {"notes": ["The parameters are for atoms at rest. Velocities are for the γ ray of 73 keV. The splitting has the sign of eQVzz, for the ground level's tabulated quadrupole moment Q of +751 mb (Stone, IAEA, INDC(NDS)-0833, 2021).", "At Ir the calculation gives a contact hyperfine field of −58.4 T, counted as positive along the crystal's net spin moment.", "By Löwdin's projections in the DFT code, Ir's d orbitals hold 6.74 electrons, and dxy + dx²−y² − (dxz + dyz)/2 − dz² is −0.11, with z along the axis of Vzz. These counts move charge from anions to cations, so they compare only between sites with like neighbours, and to about 0.03 electron. A positive imbalance makes Vzz more positive, but uneven p orbitals, which aren't counted, often outweigh it.", "The isomer shift is against Ir metal, from the density at the nucleus by a straight line that is fitted to the measured shifts of 7 sites. So few sites make the known error itself unsure, and five of them are complex ions, which we calculated in salts of our own choice.", "The remaining notes are on the crystal's structure and ground state.", "The gap depends on the magnetic order: on the k-points of the final runs in r²SCAN, an order with opposed spins at +11.5 meV per Ir has a gap of about 0.3 eV, where the given order has none.", "By the formula's charges, its Ir has four 5d electrons, and in an octahedron spin–orbit coupling usually leaves such an ion with no moment (J = 0). So the real crystal may well have no moments on Ir, and no order of them. In our tests K₂OsBr₆ and Ba₂YIrO₆ kept their moments even with the coupling, though both are really non-magnetic (Warzanowski et al., doi:10.1103/PhysRevB.108.125120, 2023; and Hammerath et al., arXiv:1707.06027, 2017)."]}, "run_times": {"this_property": ["r²SCAN single point with electric field gradients (20 atoms, 672 k-points, spin-polarised): 3.2 min on 16 vCPUs (Intel Xeon).", "r²SCAN single point with electric field gradients on a coarser k-mesh as a check (20 atoms, 350 k-points, spin-polarised): 50 s on 16 vCPUs (Intel Xeon).", "r²SCAN single point (20 atoms, 576 k-points, spin-polarised): 1.7 min on 16 vCPUs (AMD EPYC).", "Together these used 91 vCPU-minutes."]}}